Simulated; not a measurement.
{"formula": "Ba3YRh2O9", "space_group": "P-3m1", "property": "orbital make-up of the electronic states", "method": {"name": "r²SCAN, with Löwdin's projections of the states", "program": "our DFT code", "known_error": "In our tests on 61 crystals, our DFT code and VASP agreed within 0.05 eV on a centre and 1 point on a share nine times in ten, but another choice of orbitals often changes a share by 10 to 60% of itself, and typically moves a centre by 0.1 eV, or by 0.3 for an early metal's d and 0.7 for a metal's p."}, "notes": ["Our DFT code projects the states on free atoms' orbitals, made orthogonal by Löwdin's method, and our own script averages over energy, so counts and shares are approximate.", "A shell's centre is the mean energy of the middle 80% of its filled states, over all its element's atoms, and its marks are the means around their 10% and 90% points. Its count includes its share of the bonds, so a formally empty shell has one too.", "What a shell has below the lowest energy that is counted, as in the 2s bands of N, O and F, is left out, so its count can be short.", "Energies are from the Fermi level, and states are counted down to −12 eV, or −17 for Ba 5p. A shell may have gaps between its marks, so its centre is a mean and needn't be a level. Weight in a distant band can pull a mark far out, and the centre too.", "Densities of states are of both spins, and are converged to about 5%, except beside narrow peaks and in dips. Those at the Fermi level are averaged over about 0.1 eV, so beside a steep edge they take in its tail.", "The rest of the states lies in shells that aren't named, such as most elements' outer s, or in no orbital, as between the atoms. Most metals' empty p shells aren't projected on, so their neighbours' counts and shares take in part of that weight.", "The empty d shell of Ba is projected on for the shares, and not for the counts.", "The d shells of Ba and Y are wide enough to take in part of the neighbours' states, so their weight in the filled states and at the Fermi level can be too high.", "These states are calculated without spin–orbit coupling, which would split Ba 5p.", "The remaining notes are on the crystal's structure and ground state.", "Without a U, r²SCAN can turn an insulating oxide or halide with moments into a metal.", "r²SCAN can give a metal moments that are too large, or that the real one lacks, and can choose the wrong order."], "caution": "The crystal's structure or ground state is in some doubt; see the notes after the results.", "structure": {"cell": {"a": 5.805, "c": 7.141}, "sites": [["Ba", "1a", 0, 0, 0], ["Ba", "2d", "1/3", "2/3", 0.3243], ["Y", "1b", 0, 0, 0.5], ["Rh", "2d", "1/3", "2/3", 0.8411], ["O", "3e", 0.5, 0, 0], ["O", "6i", 0.1769, 0.8231, 0.6813]], "relaxed_in": "r²SCAN", "starting_structure": "a calculated one from the Alexandria database"}, "values": {"filled_shells": {"Ba 5p": {"electrons_per_atom": 5.9, "centre_eV": -11.47, "lower_mark_eV": -11.8, "upper_mark_eV": -10.3}, "Y 4d": {"electrons_per_atom": 1.4, "centre_eV": -3.61, "lower_mark_eV": -7.9, "upper_mark_eV": -1.6}, "Rh 4d": {"electrons_per_atom": 6.8, "centre_eV": -4.09, "lower_mark_eV": -6.5, "upper_mark_eV": -0.6}, "O 2p": {"electrons_per_atom": 5.0, "centre_eV": -3.05, "lower_mark_eV": -5.8, "upper_mark_eV": -1.2}}, "states_at_the_fermi_level_per_eV_per_atom": 0.32, "mean_states_per_eV_per_atom_in_ranges_from_the_fermi_level": {"−1.5 to 0 eV": 0.47, "−0.3 to 0 eV": 0.23, "0 to 0.3 eV": 0.52, "0 to 1.5 eV": 0.17}, "shares_at_the_fermi_level_percent": {"Rh 4d": 51, "O 2p": 42, "Ba 5d": 4, "Y 4d": 1, "the rest": 2}, "states_at_the_fermi_level_per_eV_per_atom_of_its_element": {"Ba 5d": 0.07, "Y 4d": 0.029, "Rh 4d": 1.23, "O 2p": 0.23}}, "ground_state": {"method": "r²SCAN", "program": "our DFT code", "energy_above_hull_meV_per_atom": 11, "magnetic_order": "ferromagnetic"}, "notes_on_the_results": {"notes": ["Within 1.5 eV of the Fermi level the density of states, per eV and atom and averaged over about 0.1 eV, is highest (0.78) at −0.65 eV. Unaveraged, it is under 0.002, as in a gap or a very light band, from about +0.47 to +1.12 eV.", "The remaining notes are on the crystal's structure and ground state.", "The Rh ions lie on a symmetry axis and, by a rough count from the net moment, may have their d level partly filled. Uniform strains that split it led to no clearly lower state, but no run started from a Jahn–Teller distortion that alternates from ion to ion. So r²SCAN could have missed a gap that needs such a distortion, or an order of the orbitals or charges.", "The ground state leaves out spin–orbit coupling, which is strong on Rh, and can change or remove the moments, and with them the order and any gap."]}, "run_times": {"this_property": ["Our DFT code, r²SCAN single point with density of states, 2 runs (15 atoms, 245 k-points, 1,521-point k-mesh for the density of states, spin-polarised): 45 to 51 s each on 16 vCPUs (AMD EPYC).", "Of these, the runs added for the analysis of the shells (methods run: r²SCAN) used 14 vCPU-minutes.", "Of these, the runs added for the analysis of the Fermi level (methods run: r²SCAN) used 12 vCPU-minutes.", "A calculation may also rest on runs that weren't added for it."]}}